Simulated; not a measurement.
{"formula": "Sr8Al7", "space_group": "P2_13", "property": "surface energy and work function", "of": {"face": "(1 1 0)", "termination": "Sr, with Sr (out of SrAl) at 0.19 Å, Sr at 0.35 Å, Al (out of SrAl) at 0.58 Å and 2 Al at 1.15 Å beneath it as cut"}, "method": {"name": "r²SCAN on a slab", "program": "dft", "known_error": "In our r²SCAN tests on four faces of Fe and Ni, work functions were 0.25 to 1.0 eV too low, and Fe's mean surface energy matched measurement; other magnets' are untested."}, "notes": ["The slab was started in the crystal's magnetic order, and no other was tried at the face.", "The surface stress is rough: in our test on one face of a metal, it went from 0.8 to 1.9 N/m with the mesh and the thickness.", "The cut isn't flat, but goes round some atoms.", "The cut breaks 13.9 Sr–Al (3.34 to 3.60 Å) and 13.0 Sr–Sr (4.08 to 4.27 Å) bonds per nm², for the two new faces together.", "The slab is bare and stoichiometric. A learned potential (PET-OMat) chose its cut and starting positions, from which r²SCAN relaxed it. A reconstruction may have been missed, and no other thickness was tried."], "caution": "The crystal's structure or ground state is in some doubt; see the notes after the results.", "values": {"surface_energy_J_per_m2": 0.65, "work_function_eV": 2.47, "tensile_surface_stress_averaged_over_directions_N_per_m": 0.2, "outer_atoms_move_out_from_slab_middle_A": {"Sr": -0.18}}, "structure": {"cell": {"a": 12.759}, "sites": [["Sr", "4a", 0.065, 0.065, 0.065], ["Sr", "4a", 0.4366, 0.4366, 0.4366], ["Sr", "12b", 0.0467, 0.7719, 0.6877], ["Sr", "12b", 0.051, 0.7554, 0.1919], ["Al", "4a", 0.8193, 0.8193, 0.8193], ["Al", "12b", 0.0004, 0.3314, 0.0629], ["Al", "12b", 0.0052, 0.3263, 0.5583]], "relaxed_in": "r²SCAN", "starting_structure": "a calculated one from the Materials Project", "slab": {"atoms": 120, "thickness_A": 18.0, "surface_cell": {"a": 12.76, "b": 18.04, "gamma": 90.0}}}, "ground_state": {"method": "r²SCAN", "program": "dft", "energy_above_hull_meV_per_atom": 0, "magnetic_order": "ferromagnetic", "kind_of_order_is_decided_in_this_method": false}, "notes_on_the_results": {"notes": ["Another cut of this face gives 0.67 J/m².", "The remaining notes are on the crystal's structure and ground state.", "The magnetic order is undecided, since a rougher run with opposed spins, which are slight within the atomic spheres, ended near or below parallel spins and wasn't followed up. DFT often gives a metal weak moments that the real one lacks, so this one's may not be real."]}, "run_times": {"this_property": ["The learned potential PET-OMat, first guess at the structure, which DFT may not use (60 atoms): 13 s on 4 vCPUs (AMD EPYC).", "The learned potential PET-OMat, screening and relaxations of candidate slabs, 6 runs: from 9 s (at most 96 atoms) to 4.7 min (at most 200 atoms, 6 faces) on 16 vCPUs, summing to 10 min.", "r²SCAN relaxation in a fixed cell, 3 runs (spin-polarised, cell with vacuum): from 4.2 min (120 atoms, 4 k-points, 4 steps) to 9.2 min (60 atoms, 9 k-points, 5 steps) on 16 vCPUs, summing to 19 min.", "r²SCAN relaxation in a fixed cell, 2 runs (120 atoms, 6 k-points, spin-polarised, cell with vacuum): 3.9 min (5 steps) and 9.8 min (6 steps) on 32 vCPUs.", "r²SCAN single point, 7 runs (spin-polarised): from 2.9 min (60 atoms, 25 k-points, cell with vacuum) to 31 min (120 atoms, 15 k-points, cell with vacuum) on 16 vCPUs, summing to 67 min.", "r²SCAN single point (120 atoms, 15 k-points, spin-polarised, cell with vacuum): 8.7 min on 32 vCPUs (Intel Xeon).", "Together these used 38 vCPU-hours.", "These runs were for 5 cuts of its faces together."]}}